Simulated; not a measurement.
{"property": "adsorption energy", "adsorbate": "OH", "adsorbate_name": "hydroxyl radical", "adsorbate_formula": "HO", "surface": "bare NiSi(010), in the setting Pnma, whose b is the shortest axis", "series": ["Adsorption of OHx on bare NiSi(010), in the setting Pnma, whose b is the shortest axis, changing the number of H", "Adsorption of the radicals CH3, NH2, OH and F on bare NiSi(010), in the setting Pnma, whose b is the shortest axis, changing the element", "Adsorption of OH on bare silicides and aluminides, changing the compound"], "definition": "The energy of the slab with one adsorbate, less those of the relaxed clean slab and the free adsorbate, so that a negative one means binding. It has no zero-point, thermal or spin–orbit term.", "method": "Plane-wave PAW DFT, with a dipole correction and Gaussian smearing of 0.2 eV, extrapolated to none. r²SCAN+rVV10 relaxed the slabs at a cutoff of 570 eV with a shifted 2×2 mesh, and their energies are single points with a shifted 3×3 mesh. rev-vdW-DF2, vdW-DF2 and RPBE each relaxed the lowest structure and its references again, with no search of its own (so a looser form may be lower in it) and with the slab scaled to its own lattice, at 510 eV (570 for vdW-DF2). The free adsorbate is in a box, at Γ with 0.01 eV of smearing. The DFT code's cutoffs are the middle of a smooth edge, and its single points have its search for lower electronic states. The slab's runs have no spin, and that with the adsorbate was tested for a magnetic state.", "slab": "The slab was cut from the bulk crystal, with 5 atomic layers. The lowest 2 are held at the bulk's places. Its cell has 40 Ni and 40 Si, and one adsorbate on one side, which is 0.89 per nm².", "search": "The learned potential PET-MAD with D3 and another learned potential proposed poses from 208 starts and 24 further moves. DFT took a few steps in 10 trials, and went on to relax 3. The search was for the whole molecule, and didn't look for its reactions, whose products may lie much lower. Starts were put in contact, so a barrier may lie between the gas and a structure here.", "known_errors": "This sort of face wasn't checked against measurements. On others r²SCAN+rVV10 mostly bound small adsorbates too strongly, with mean errors of 23% for atoms, radicals and CO on bare metals, 31% for other molecules there and 41% on bare conducting compounds. Against the RPA on its own structures, on Cu, Ru, Mo and TiN, r²SCAN+rVV10 bound molecules more strongly by 0.42 eV on average (44%, in 38 cases), and atoms and radicals by 0.45 eV (12%, in 17). rev-vdW-DF2 did so by 21% and 13%. In 70 random cases, two searches that were at least as thorough as this one differed by over 0.05 eV in five (by up to 1.2 eV, or about 50%), and in a sixth only one of them found a minimum with the molecule whole. So a lower structure is missed in a few per cent or more. In 25 cases, 1.3 to 2 times the area moved the energy by 0.02 eV on average (1%), and 0.19 at most. On ten metallic faces two more held layers moved CO's and O's energies by 0.06 eV on average (2%), and by 0.13 at most.", "notes": ["This five-layer slab takes a (1×2) distortion of up to 0.5 Å, which is calculated and not a measured one, and an adsorbate can change it.", "The energies here count from a higher, metastable form."], "doubts": ["Some of these results are doubtful; see the notes after them."], "adsorption_energy_eV": {"r²SCAN+rVV10": -4.43, "rev-vdW-DF2": -4.39, "vdW-DF2": -3.95, "RPBE": -3.98}, "agreement": "The 4 functionals agree on the sign. They span 0.48 eV, or 11% of r²SCAN+rVV10's value.", "in_r²SCAN+rVV10": {"geometry": {"about": "A bond here is a distance within 0.4 Å of the sum of two covalent radii, or 0.3 Å with H.", "binding": "Its O is bonded to 1 Si of the surface.", "bonds_to_the_surface": {"adsorbate O to surface Si": {"ang": [1.65], "bond_index_ICOBI": [0.79]}}, "height_of_its_lowest_O_over_the_outermost_Ni_and_Si_ang": 1.7, "its_most_changed_bonds_free_and_adsorbed_ang": {"O–H": [[0.973, 0.963]]}, "largest_move_in_the_slab_but_for_H_ang": {"Si": 0.15}, "shortest_distance_to_its_periodic_images_ang": 10.14}, "parts_of_the_energy_eV": {"straining_the_slab": 0.08, "straining_the_adsorbate": 0.0, "joining_the_two_in_those_shapes": -4.51}, "rVV10's_term_within_the_whole_eV": -0.09, "bader_charges_e": {"net_on_the_adsorbate's_atoms": -0.84, "at_its_closest_bonds_before_and_after": {"adsorbate O": [-0.56, -1.44], "surface Si": [0.27, 1.11]}}, "dipole_of_the_free_adsorbate_debye": 1.64, "work_function_clean_and_covered_eV": [4.81, 4.88], "moments_muB": {"free_adsorbate": 1.0, "clean_slab": 0.0, "slab_with_the_adsorbate": 0.0, "of_which_on_the_adsorbate_by_hirshfeld": 0.0}, "vibrations": {"about": "Harmonic and unscaled. The slab is fixed but for atoms bonded to the adsorbate (unless 6.5 or more times as heavy as their partner), so some modes are partly the slab's. The zero-point change is with all of it fixed. The adsorbed list has only modes with over 12% of their kinetic energy on the adsorbate. Modes against the surface are rough, and those under 100 cm⁻¹ aren't listed.", "free_per_cm": [3716], "adsorbed_per_cm": [3783, 876, 788, 258, 217, 205, 148, 130], "change_of_zero_point_energy_on_adsorption_eV": 0.13}, "structure": {"about": "In Å, from the slab's nearest atom, with z along the outward normal.", "cell_ang": [[10.179, 0.0, 0.0], [0.0, 11.095, 0.0], [0.0, 0.0, 24.0]], "adsorbate": ["O 0.33 -0.54 1.52", "H 0.36 -1.49 1.65"], "nearest_atoms_of_the_slab": ["Si 0.00 0.00 0.00", "Si 2.55 -2.70 -0.16", "Ni 0.84 -4.11 -0.17", "Ni 0.96 -1.62 -1.59", "Ni -1.69 1.49 -0.19", "Ni 0.86 2.25 -0.28", "Si -2.53 -2.66 -0.13", "Ni -1.56 -1.02 -1.50", "Si 1.85 0.59 -1.57", "Si -0.65 -3.24 -1.61"]}}, "as_the_other_functionals_relaxed_it": {"rev-vdW-DF2": {"lattice_longer_by_percent": 0.9, "binding": "Its O is bonded to 1 Si of the surface. Within the slab 2 Ni–Si bonds formed.", "bond_from_its_O_to_Si_ang": 1.66, "clean_slab's_largest_move_from_r²SCAN+rVV10's_scaled_one_ang": 0.5}, "vdW-DF2": {"lattice_longer_by_percent": 4.0, "bond_from_its_O_to_Si_ang": 1.68, "clean_slab's_largest_move_from_r²SCAN+rVV10's_scaled_one_ang": 0.5}, "RPBE": {"lattice_longer_by_percent": 1.8, "bond_from_its_O_to_Si_ang": 1.68}}, "orbital_levels_from_the_vacuum_eV": {"about": "An empty level within 1.2 eV of the vacuum is left out.", "r²SCAN+rVV10": {"free_adsorbate": {"highest_filled": -7.69, "lowest_empty": -5.34}}}, "notes_on_the_results": {"doubts": ["In rev-vdW-DF2 an atom of the slab far from the adsorbate moved by 0.4 Å, so that value may depend on the size of the cell, and compare two forms of the slab."]}, "runs_below": "They are those on the slab with its adsorbate, and any that ran out of memory. The references' had like inputs, and are left out with their warnings. The first steps were stopped after six on purpose, which the DFT code can call a failure.", "run_times": ["relaxations with a learned potential, and not DFT (82 atoms): 28 s on one shared H100.", "search for poses with the learned potential PET-MAD-S 1.6.0 and D3 (82 atoms): 432 s on 16 vCPUs (Intel Xeon).", "r²SCAN+rVV10 first steps from several poses in the DFT code, 3 runs (82 atoms): 289 to 494 s each on 8 vCPUs (AMD EPYC).", "r²SCAN+rVV10 relaxation (82 atoms): 129 s on 8 vCPUs (AMD EPYC).", "r²SCAN+rVV10 forces at displaced structures, for vibrations, in the DFT code (82 atoms): 910 s on 8 vCPUs (AMD EPYC).", "r²SCAN+rVV10 single point (82 atoms): 573 s on 16 vCPUs (AMD EPYC).", "r²SCAN+rVV10 single point (82 atoms): 232 s on 8 vCPUs (AMD EPYC).", "rev-vdW-DF2 relaxation (82 atoms): 134 s on 8 vCPUs (AMD EPYC).", "rev-vdW-DF2 single point (82 atoms): 71 s on 8 vCPUs (AMD EPYC).", "vdW-DF2 relaxation (82 atoms): 237 s on 8 vCPUs (AMD EPYC).", "vdW-DF2 single point (82 atoms): 72 s on 8 vCPUs (AMD EPYC).", "RPBE relaxation (82 atoms): 163 s on 8 vCPUs (Intel Xeon).", "RPBE single point (82 atoms): 74 s on 8 vCPUs (AMD EPYC)."]}